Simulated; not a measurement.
{"formula": "MnCo2AuN", "space_group": "P4/mmm", "property": "magnetocrystalline anisotropy and orbital moments", "method": {"name": "r²SCAN with spin–orbit coupling, in the projected form, by second variation, summed by tetrahedra, without the spins' canting", "program": "dft", "known_error": "On 20 ferromagnetic metals in our tests, given their measured structures and orders, it had the measured easy direction for 16 and the anisotropy constant within a factor of two for 10, but another order can reverse its sign. r²SCAN has no unique form for spins that can tilt. On 60 random magnets with small cells, in the DFT code but with smearing, older PAW data and coarser k-meshes, the spin–orbit part in its multicollinear form, which we trust less, differed from the projected form's by a median of 21%, and had the other sign for 6."}, "notes": ["The anisotropy field is 2K/M, the magnetic hardness is √(K/μ₀M²), and the bound on the energy product is for a coercivity as large as that field.", "The anisotropy is for 0 K, and includes the dipolar energy. We haven't tested the orbital moments against measurements.", "The remaining notes are on the crystal's structure and ground state.", "r²SCAN can give a metal moments that are too large, or that the real one lacks, and can choose the wrong order.", "r²SCAN puts the magnetic metals Cr, Fe and Co too low in energy beside many of their compounds, so this crystal's energy above the hull may be too high."], "caution": "Some of these results are doubtful; see the notes after them.", "values": {"anisotropy_constant_MJ_per_m3": 0.99, "anisotropy_energy_meV_per_magnetic_atom": 0.12, "easy_axis": "c", "direction_is_clear_of_the_k_point_error": true, "anisotropy_field_T": 1.8, "magnetic_hardness_parameter": 0.81, "bound_on_the_energy_product_kJ_per_m3": 376, "spin_magnetisation_T": 1.37, "orbital_moments_μB": {"spins along c": {"Mn": 0.0, "Co": 0.056, "Au": 0.047}, "spins along a": {"Mn": 0.007, "Co": 0.071, "Au": 0.051}}}, "structure": {"cell": {"a": 3.838, "c": 3.963}, "sites": [["Mn", "1a", 0, 0, 0], ["Co", "2e", 0, 0.5, 0.5], ["Au", "1c", 0.5, 0.5, 0], ["N", "1b", 0, 0, 0.5]], "relaxed_in": "r²SCAN", "starting_structure": "a calculated one from the Alexandria database"}, "ground_state": {"method": "r²SCAN", "program": "dft", "energy_above_hull_meV_per_atom": 43, "magnetic_order": "ferromagnetic"}, "notes_on_the_results": {"notes": ["Spin–orbit coupling is added to the collinear state by second variation. In r²SCAN the spin moments within atomic spheres are Mn 3.21, Co 1.62, Au 0.10 μB. The magnetic atoms are taken to be those of Mn and Co.", "The easy axis is c. Spins at right angles to it, along a, cost 0.120 meV per magnetic atom more, so K = 0.99 MJ/m³, to within about 0.15 from the k-points and how they are summed.", "In meV per magnetic atom, the energy along a less that along c is made of +0.069 from spin–orbit coupling in second variation with smearing, +0.036 from removing the smearing and +0.015 from the dipolar fields between the atoms (without a sample's shape). Half the change in each element's spin–orbit energy is Mn −0.078, Co −0.133, Au +0.272, N +0.001. That splits what two elements cause together equally between them, and would add up to the first part if second order were exact. The shares leave out what removing the smearing adds, so they are at best a rough guide to which element causes the anisotropy.", "Orbital moments are means over a site's atoms, projected on orthogonalised (Löwdin) atomic orbitals, in second variation, and positive where parallel to the atom's spin.", "The elements' parts nearly cancel, so second variation may be far off a self-consistent result.", "The dipolar part is summed over the spin density of the run without spin–orbit coupling. It leaves out each atom's field on itself, taking an atom to be all the points that lie nearest to it. With touching spheres as the atoms, it would be +0.009 meV per magnetic atom, in place of +0.015.", "In its projected form, r²SCAN sees the spin density only along the direction that is being tested, so a tilt of the spins away from that direction has no exchange field. Symmetry lets the spins cant when they lie along some of these directions. The projected form leaves out the energy of that canting, which can exceed the whole anisotropy, and reverse its sign.", "The finest k-mesh has 18,522 points. The directions' energies are summed on it by tetrahedra, which have no smearing but converge more slowly with the k-mesh. The density, the spin and orbital moments and the elements' shares have a Gaussian smearing of 0.1 eV. The PAW data and the cutoff, of 561 eV, are the defaults of the DFT code."]}, "run_times": {"this_property": ["r²SCAN single point (5 atoms, 686 k-points, spin-polarised): 48 s on 4 vCPUs (Intel Xeon).", "NumPy and SciPy, dipolar sum over the spin density: 5 s on 4 vCPUs (Intel Xeon).", "r²SCAN single point with force-theorem magnetic anisotropy, continued from the converged state, 2 runs (5 atoms, 686 k-points, spin-polarised): 5.5 min (5,488-point k-mesh for the non-self-consistent bands) and 9.7 min (18,522-point k-mesh for the non-self-consistent bands) on 4 vCPUs (Intel Xeon).", "Together these used 64 vCPU-minutes."]}}